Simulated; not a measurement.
{"formula": "TlMgFeCl5", "space_group": "C2/c", "property": "relaxed structure and formation energy", "method": {"name": "r²SCAN+U+rVV10 (U = 2.5 eV on Fe)", "program": "our DFT code", "known_error": "On oxides and halides with a U in our tests, it missed measured formation enthalpies by 0.03 eV per atom and volumes by 2% on average. Its competing phases and elements may have used any of our builds. Put on one zero, their energies agreed within 0.13 meV per atom in nine of ten, but about one magnetic run in fifty ended in another state."}, "notes": ["A learned potential took the relaxation's first steps, and DFT finished it. No distortion of lower symmetry was looked for, except any that an order of spins or orbitals brings, so the crystal may be unstable against one.", "The values with spin–orbit coupling rest on a further run, with no atom moved and the spins started along c. All the others leave it out. In our tests on six compounds, our DFT code and VASP differed by 0.01 eV per atom on average in the coupling's effect on the formation energy.", "The hull is built from a list of measured and predicted phases of these elements, in the same method. Most of those were relaxed by a learned potential and then loosely by DFT, which in a few left the potential's cell as it was.", "The energies of the metals with a U, and of O₂, F₂ and Cl₂, each have a shift that is fitted to measured formation enthalpies.", "A label such as Cl1 counts that element's sites, in the structure's order.", "The formation energy is relative to hcp Tl, hcp Mg, Fe's fitted energy and Cl₂'s fitted energy.", "Our list of phases has no other structure of this formula, so none was compared.", "Its gap is called direct or indirect in the zone of the magnetic cell, which is twice as large as the crystal's primitive cell and folds its bands.", "In our tests on five chlorides and bromides, the gap in r²SCAN with a U was up to 1.5 eV too narrow.", "r²SCAN+U+rVV10 can choose the wrong magnetic order, or give one to a crystal that really has none."], "caution": "Some of these results are doubtful; see the notes after them.", "structure": {"cell": {"a": 8.429, "b": 11.42, "c": 9.085, "beta": 110.2}, "sites": [["Tl", "4e", 0, 0.3407, 0.25], ["Mg", "4a", 0, 0, 0], ["Fe", "4e", 0, 0.6813, 0.25], ["Cl", "4e", 0, 0.0702, 0.25], ["Cl", "8f", 0.1105, 0.2004, 0.6012], ["Cl", "8f", 0.1924, 0.4281, 0.9488]], "relaxed_in": "r²SCAN+U+rVV10 (U = 2.5 eV on Fe)", "before_relaxation": {"source": "a calculated one from the Alexandria database", "space_group": "C2/c", "cell": {"a": 8.766, "b": 11.672, "c": 9.297, "beta": 112.77}, "sites": [["Tl", "4e", 0, 0.3357, 0.25], ["Mg", "4a", 0, 0, 0], ["Fe", "4e", 0, 0.6861, 0.25], ["Cl", "4e", 0, 0.0661, 0.25], ["Cl", "8f", 0.1033, 0.201, 0.6045], ["Cl", "8f", 0.1936, 0.4306, 0.9297]]}}, "values": {"formation_energy_eV_per_atom": -1.516, "energy_above_hull_meV_per_atom": 61, "band_gap_eV": 2.95, "gap_is_direct": true, "least_direct_gap_eV": 2.95, "density_g_per_cm3": 3.74, "volume_Å3_per_atom": 25.65, "magnetic_order": "antiferromagnetic", "kind_of_order_is_decided_in_this_method": true, "net_moment_μB_per_formula_unit": 0.0, "formation_energy_with_spin_orbit_eV_per_atom": -1.492, "band_gap_with_spin_orbit_eV": 2.94, "dimensions_of_bonding": 3, "is_polar": false, "nearest_neighbours_Å": {"Fe–Cl": 2.32, "Mg–Cl": 2.41, "Tl–Cl": 3.09}, "neighbours": {"Tl": "7 Cl at 3.09 to 3.40 Å [2 more Cl at 3.77 Å]", "Mg": "6 Cl (2 at 2.41, 2 at 2.52 and 2 at 2.60 Å) [MgCl₆ octahedron, angles 85 to 95°]", "Fe": "4 Cl (2 at 2.32 and 2 at 2.33 Å) [FeCl₄ tetrahedron, angles 100 to 117°]", "Cl1": "2 Mg at 2.41 Å (141° apart) and 1 Tl at 3.09 Å", "Cl2": "1 Fe at 2.32 Å, 1 Mg at 2.52 Å and 2 Tl at 3.12 and 3.40 Å", "Cl3": "1 Fe at 2.33 Å, 1 Mg at 2.60 Å and 1 Tl at 3.29 Å"}, "shortest_distances_of_other_pairs_Å": {"Tl–Fe": 3.89}, "lowest_mixture_of_other_formulas": [{"formula": "TlFeCl3", "space_group": "Pnma", "share_of_atoms": 0.625, "formation_energy_eV_per_atom": -1.23, "structure_is_by_analogy": true}, {"formula": "MgCl2", "space_group": "R-3m", "share_of_atoms": 0.375, "formation_energy_eV_per_atom": -2.155, "structure_is_from": "the Materials Project"}], "energy_above_that_mixture_meV_per_atom": 61}, "notes_on_the_results": {"notes": ["The lowest orders that were compared lie within 1 meV per magnetic atom of each other, so in this method the crystal would order only below about 10 K, if at all, unless other pairs of spins couple more strongly.", "Through its 7 Cl, Tl shares edges with 2 Tl, 4 Mg and 1 Fe, and corners with 4 Fe. Through its 6 Cl, Mg shares edges with 4 Tl, and corners with 2 Mg (Mg–Cl–Mg 141°) and 4 Fe. Through its 4 Cl, Fe shares an edge with 1 Tl, and corners with 4 Tl and 4 Mg.", "Occupations of the d shells' natural orbitals, out of 1 for each spin, with U = 2.5 eV on Fe: Fe, majority 1.00 × 4, 0.99 and minority 0.99, 0.10, 0.09, 0.06, 0.05.", "The electrons with a U may settle in several states, and this is the lowest that a search found in this cell."]}, "run_times": {"relaxation_and_ground_state": ["The learned potential PET-OMat, first guess at the structure, which DFT may not use (16 atoms): 7 s on 4 vCPUs (AMD EPYC).", "Our DFT code, r²SCAN+U+rVV10 single point, 8 runs (16 atoms, 24 k-points): from 13 s (light settings) to 43 s (spin-polarised) on 4 vCPUs (Intel Xeon), summing to 4.0 min.", "Our DFT code, r²SCAN+U+rVV10 single point, 12 runs (spin-polarised, light settings): from 9 s (16 atoms, 36 k-points) to 27 s (32 atoms, 18 k-points) on 16 vCPUs (Intel Xeon), summing to 3.2 min.", "Our DFT code, r²SCAN+U+rVV10 search for the lowest filling of the orbitals, 2 runs (spin-polarised, light settings): 64 s (32 atoms, 4 k-points) and 2.6 min (16 atoms, 9 k-points) on 4 vCPUs (Intel Xeon).", "Our DFT code, r²SCAN+U+rVV10 relaxation, 4 runs (spin-polarised): from 35 s (16 atoms, 24 k-points, 6 steps) to 60 s (32 atoms, 48 k-points, 2 steps) on 16 vCPUs (Intel Xeon), summing to 3.1 min.", "Our DFT code, r²SCAN+U+rVV10 single point with band energies, 3 runs (32 atoms, spin-polarised): from 32 s (8 k-points, bands at 14 k-points) to 2.3 min (48 k-points, bands at 62 k-points) on 16 vCPUs (Intel Xeon), summing to 4.0 min.", "Our DFT code, r²SCAN+U+rVV10+SOC single point with band energies (32 atoms, 8 k-points, bands at 14 k-points): 99 s on 16 vCPUs (Intel Xeon).", "Together these used 3.7 vCPU-hours."]}}